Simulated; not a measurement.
{"formula": "HfRh3", "space_group": "Pm-3m", "property": "sound speeds, the Debye temperature, and rough estimates of the thermal conductivity", "method": {"name": "Christoffel's equation for sound, starting from the crystal as relaxed in revPBE", "program": "dft", "run_in": "revPBE", "by_quantity": ["Debye temperature, longitudinal speed of sound, transverse speed of sound: revPBE, from the elastic constants"], "in_general": "The elastic constants, from strained cells in the ground state's own method, give the speeds and the Debye temperature. Cahill's model gives the conductivity of a glass, and Slack's formula a rough one for the crystal, with no scattering calculated and the anharmonicity guessed from Poisson's ratio. In our test on 51 measured crystals, with r²SCAN's elastic constants, Slack's was typically off by a factor of 2.6, either way. The ground state's own program gives the stresses. Our own scripts fit the elastic constants to them, and apply the published formulas."}, "values": {"longitudinal_sound_speed_of_a_polycrystal_in_km/s": 5.24, "shear_sound_speed_of_a_polycrystal_in_km/s": 2.92, "Debye_mean_of_the_sound_speeds_in_km/s": 3.23, "highest_sound_speed_in_any_direction_in_km/s": 5.56, "lowest_sound_speed_in_any_direction_in_km/s": 2.4, "acoustic_impedance_of_a_polycrystal_in_MRayl": 68.0, "Debye_temperature_from_the_elastic_constants_in_K": 384, "least_lattice_thermal_conductivity_at_300_K_by_Cahill's_model_in_W/(m_K)": 0.89, "lattice_thermal_conductivity_at_300_K_by_Slack's_formula_in_W/(m_K)": null}, "structure": {"cell": {"a": 3.965}, "sites": [["Hf", "1a", 0, 0, 0], ["Rh", "3c", 0, 0.5, 0.5]], "relaxed_in": "revPBE", "starting_structure": "a measured one from the Crystallography Open Database"}, "notes_on_the_results": {"notes": ["Sound, from the elastic constants by the DFT code's revPBE: in a polycrystal 5.24 km/s lengthwise and 2.92 in shear, from a bulk modulus of 209 GPa, a shear modulus of 111 GPa and a density of 12.98 g/cm³. Its acoustic impedance is 68.0 MRayl.", "The three waves' speeds in km/s are 4.88, 3.33 and 3.33 along a. Over all directions they range from 2.40 to 5.56.", "Debye temperature: 384 K, from a mean speed of 3.23 km/s, which is over the single crystal's directions and weights the slowest waves most.", "Cahill's model gives 0.89 W/(m K) at 300 K for the conductivity that its lattice would have as a glass, which is roughly the least that it could have.", "In revPBE it is a metal, whose electrons carry and scatter heat, so Slack's estimate is left out."]}, "run_times": {"this_calculation": ["revPBE relaxation in a fixed cell for the elastic constants, 2 runs (4 atoms, 19×19×19 k-mesh, 1 step): 6 to 10 s each on 16 vCPUs."]}}